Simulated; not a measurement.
{"formula": "Ac2MgVO6", "space_group": "R-3", "property": "refractive index and optical absorption", "method": {"name": "r²SCAN+U by independent particles, moved to HSE06's gap, without excitons, local fields, phonons or spin–orbit coupling", "program": "dft", "known_error": "We have no test on magnets, and in our tests on 54 other crystals with direct gaps over 1.2 eV, it missed the refractive index measured below the gap by 3% on average."}, "notes": ["The onsets share the error of HSE06's gap. In our tests on seven magnetic oxides of Ti or V, HSE06's gap was 0.9 to 2.2 eV wider than the measured one.", "Coordinates of k are in the reciprocal axes of the conventional cell.", "The remaining notes are on the crystal's structure and ground state.", "r²SCAN+U can choose the wrong magnetic order, or give one to a crystal that really has none.", "A U can give moments to a compound with one d electron that really has none, as it does the metal SrVO₃, and VO₂, whose ions really pair."], "caution": "Some of these results are doubtful; see the notes after them.", "structure": {"cell": {"a": 5.641, "c": 13.565}, "sites": [["Mg", "3a", 0, 0, 0], ["Ac", "6c", 0, 0, 0.2503], ["V", "3b", 0, 0, 0.5], ["O", "18f", 0.0092, 0.4641, 0.247]], "relaxed_in": "r²SCAN+U (U = 1 eV on V)", "starting_structure": "a calculated one, made by putting other elements into a structure from the Materials Project or the Crystallography Open Database and relaxing it with the learned potential PET-OMat"}, "values": {"refractive_index_at_long_wavelengths": 2.13, "electronic_permittivity": 4.55, "refractive_index_at_589_nm": 2.22, "refractive_index_at_589_nm_by_polarisation": {"across c": 2.21, "along c": 2.24}, "birefringence_at_long_wavelengths": 0.01, "birefringence_at_589_nm": 0.032, "abbe_number": 10, "onset_of_direct_absorption_at_1_per_μm_eV": 2.85, "onset_above_band_gap_eV": 0.06, "onset_of_direct_absorption_at_10_per_μm_eV": 2.85, "direct_absorption_at_589_nm_per_μm": 0, "efficiency_of_an_ideal_solar_cell_0.5_μm_thick_by_direct_absorption_percent": 3.7}, "ground_state": {"method": "r²SCAN+U", "program": "dft", "energy_above_hull_meV_per_atom": 0, "magnetic_order": "ferromagnetic"}, "notes_on_the_results": {"notes": ["Every transition is moved up by 1.59 eV, which makes the least direct gap 2.85 eV, as in HSE06. The band gap in HSE06 is 2.78 eV, and without phonons nothing is absorbed between the two.", "The transition across r²SCAN+U's least direct gap, at a point near k = (0.28, 0.17, 0.44), is weak: its Kane energy 2|p|²/m is 0.07 eV, as a mean over polarisations (0.06 across c and 0.08 along c). No transition at that point up to 3.0 eV higher has a mean Kane energy of 1 eV. But absorption is strong just above that gap, so the transition across the least direct gap doesn't describe the edge.", "Up to 10 eV, the mean ε₂, smoothed by 0.1 eV, has peaks of 3.0 at 5.7 eV and 4.3 at 8.1 eV.", "Sunlight (AM1.5G) offers 3.2 mA/cm² above the band gap of 2.78 eV, of which a film 500 nm thick on a mirror, with no reflection at its front, absorbs 1.6 by direct transitions. With only the radiative loss of a perfect absorber with that gap, a film's efficiency would be 3.7%. That is as uncertain as the absorption near the edge.", "The shift exceeds the gap that it corrects, so the strength of the absorption near the edge is uncertain. Where that absorption is strong, the index is uncertain too, even at long wavelengths. In a magnet one shift for all transitions is crude, and those within an ion's own shell, which colour many such crystals, are missing."]}, "run_times": {"this_property": ["HSE06 single point with band energies (10 atoms, 4×4×4 k-mesh, bands at 3 k-points, spin-polarised): 2.9 min on 16 vCPUs (AMD EPYC).", "r²SCAN+U single point with independent-particle optics, 2 runs (10 atoms, 8×8×8 k-mesh, spin-polarised): 17 s (1 k-point for the optics, 43 empty bands) and 3.1 min (58 empty bands, k·p interpolation between the k-points) on 16 vCPUs (AMD EPYC).", "Together these used 1.7 vCPU-hours."]}}